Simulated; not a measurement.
{"formula": "Ag5MnCl8", "space_group": "I-4", "property": "magnetic ground state among collinear orders", "method": {"name": "r²SCAN+U+rVV10 (U = 1.7 eV on Mn)", "program": "dft", "known_error": "On oxides and halides with a U in our tests, it told rightly whether a magnet has a net moment or is an antiferromagnet in 158 of 184, missed measured ordered moments by 0.3 μB on average, and gave an order to 10 of 11 that really have none. Its competing phases and elements may have used any of our builds. Put on one zero, their energies agreed within 0.13 meV per atom in nine of ten, but about one magnetic run in fifty ended in another state."}, "notes": ["The moments are spins alone, and a site's is that within a sphere whose radius is about 0.4 of its atom's shortest bond.", "The polarisation is averaged over about 0.1 eV.", "Moments that are too large can reverse the polarisation's sign, as they do in iron."], "caution": "Some of these results are doubtful; see the notes after them.", "structure": {"cell": {"a": 8.681, "c": 8.13}, "sites": [["Ag", "2a", 0, 0, 0], ["Ag", "8g", 0.2414, 0.3108, 0.8742], ["Mn", "2c", 0, 0.5, 0.25], ["Cl", "8g", 0.033, 0.7683, 0.3408], ["Cl", "8g", 0.0476, 0.714, 0.9104]], "relaxed_in": "r²SCAN+U+rVV10 (U = 1.7 eV on Mn)", "starting_structure": "a calculated one from the Alexandria database"}, "values": {"magnetic_order": "ferromagnetic", "kind_of_order_is_decided_in_this_method": false, "net_moment_μB_per_formula_unit": 4.89, "magnetisation_T": 0.19, "site_moments_μB": {"Mn": 4.45}, "spin_polarisation_at_fermi_level_percent": 5, "list_of_orders": [{"order": "spins opposed in half of the Mn–Mn pairs at 7.36 Å", "energy_meV_per_magnetic_atom": -0.4}, {"order": "spins opposed in all of the Mn–Mn pairs at 7.36 Å", "energy_meV_per_magnetic_atom": -0.2}, {"order": "parallel spins", "energy_meV_per_magnetic_atom": 0}]}, "ground_state": {"method": "r²SCAN+U+rVV10", "program": "dft", "energy_above_hull_meV_per_atom": 39}, "notes_on_the_results": {"notes": ["By their coarse meshes of k-points, the list's energies can be several meV off.", "The crystal's relaxation moved far from the starting structure.", "The magnetic order is undecided, since the lowest states are too close to rank with confidence. One of them has opposed spins and no net moment, and the values are for another. The spins lie 7.4 Å or more apart and hardly couple, so they would be paramagnetic at all but the lowest temperatures.", "No state is clearly lower than this one, of those found from 18 collinear starts. The list's distances and energies, per Mn, are from rougher runs with fewer k-points, on the structure relaxed from parallel spins. With the full k-points, and relaxed only where that promised a gain, the best other state lies 0.2 meV per Mn lower. That is so slight that parallel spins are shown by convention.", "The electrons with a U may settle in several states, and this is the lowest that a search found in this cell.", "The ground state's Fermi level lies about 0.2 eV below a gap of about 2.3 eV, with 1 hole between them for every 14 atoms. It isn't a half-metal: the minority spin has a gap of 2.39 eV, but the Fermi level lies 0.19 eV below it.", "The crystal comes out as a metal with its U, which suits insulators: a U favours moments, and an order of charges or orbitals that would open a gap can be missed."]}}